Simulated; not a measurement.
{"formula": "Ra2CuV2F12", "space_group": "P1", "property": "band gap", "method": {"name": "HSE06, without phonons or spin–orbit coupling, but for the values that name the coupling", "program": "dft", "known_error": "In our tests on 44 magnetic insulators of 3d metals, HSE06 missed the measured gap, mostly an edge of absorption, by 0.7 eV on average, and was usually too wide."}, "notes": ["Whether the gap is direct is judged in the zone of the magnetic cell, which is twice as large as the crystal's primitive cell and folds its bands.", "Excitations within a partly filled d shell can absorb light far below this gap.", "That is with the moments along c, and is only an estimate, since a magnet's band edges may be other states in the two methods.", "The remaining notes are on the crystal's structure and ground state.", "Nearly all the compounds of Ra from which the hull is built are copies of like elements' compounds, so a missing competing phase is likelier than usual.", "r²SCAN+U can choose the wrong magnetic order, or give one to a crystal that really has none."], "structure": {"cell": {"a": 5.369, "b": 7.092, "c": 7.546, "alpha": 64.74, "beta": 70.57, "gamma": 72.73}, "sites": [["Ra", "1a", 0, 0, 0], ["Ra", "1a", 0.4161, 0.5859, 0.5344], ["Cu", "1a", 0.6506, 0.0189, 0.5985], ["V", "1a", 0.2041, 0.295, 0.2708], ["V", "1a", 0.7512, 0.5731, 0.9334], ["F", "1a", 0.0915, 0.409, 0.0063], ["F", "1a", 0.1712, 0.5745, 0.2616], ["F", "1a", 0.2554, 0.0206, 0.2667], ["F", "1a", 0.3052, 0.182, 0.5314], ["F", "1a", 0.4391, 0.7263, 0.8357], ["F", "1a", 0.5387, 0.1315, 0.8035], ["F", "1a", 0.5795, 0.3181, 0.1189], ["F", "1a", 0.6775, 0.697, 0.1262], ["F", "1a", 0.738, 0.8871, 0.4131], ["F", "1a", 0.8405, 0.2919, 0.4104], ["F", "1a", 0.8725, 0.4458, 0.7356], ["F", "1a", 0.9397, 0.8132, 0.7348]], "relaxed_in": "r²SCAN+U (U = 1 eV on V)", "starting_structure": "a guess, made by putting other elements into another crystal's structure, with its cell estimated from like compounds, by learned potentials and a fit to DFT's volumes"}, "values": {"band_gap_eV": 3.36, "gap_type": "direct", "least_direct_gap_eV": 3.36, "band_gap_with_spin_orbit_eV": 3.36, "sizes_of_the_largest_moments_within_atomic_spheres_μB": {"V": 1.51, "Cu": 0.81}}, "ground_state": {"method": "r²SCAN+U", "program": "dft", "energy_above_hull_meV_per_atom": 0, "band_gap_eV": 1.11, "band_gap_with_spin_orbit_eV": 1.1, "magnetic_order": "antiferromagnetic"}, "notes_on_the_results": {"notes": ["Spin–orbit coupling doesn't change the gap in r²SCAN+U on this structure, and so is taken not to change HSE06's."]}, "run_times": {"this_property": ["HSE06 single point with band energies (34 atoms, 12 k-points, bands at 3 k-points, spin-polarised): 2.5 min on 32 vCPUs (Intel Xeon)."]}}